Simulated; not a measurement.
{"formula": "Al5As3S3", "space_group": "Pmm2", "property": "point defect", "of": {"defect": "As vacancy", "site": ["As", "1c", 0.5, 0, 0.2621]}, "method": {"name": "DD-RSH-CAM supercell at one k-point, with the atoms held where r²SCAN left them after a search in PBEsol, and corrected for its size", "program": "VASP 6.6.1, with our DFT code for the band gap and the permittivities, and pydefect 0.10.1 for the correction", "known_error": "Seven anion vacancies' levels were 0.2 eV from measured ones on average."}, "notes": ["The remaining notes are on the crystal's structure and ground state.", "The gap in r²SCAN is typically 20 to 30% too narrow, by our tests."], "caution": "Some of these results are doubtful; see the notes after them.", "structure": {"cell": {"a": 3.878, "b": 11.617, "c": 5.583}, "sites": [["Al", "1a", 0, 0, 0], ["Al", "2g", 0, 0.3462, 0.0311], ["Al", "2h", 0.5, 0.1755, 0.5045], ["As", "1c", 0.5, 0, 0.2621], ["As", "2g", 0, 0.178, 0.7641], ["S", "1b", 0, 0.5, 0.8066], ["S", "2h", 0.5, 0.3367, 0.2687]], "relaxed_in": "r²SCAN", "starting_structure": "a calculated one, made by putting other elements into a structure from the Materials Project or the Crystallography Open Database and relaxing it with the learned potential PET-OMat"}, "values": {"host_band_gap_eV": 2.67, "stable_charges": [3, 1, -1], "further_charges_may_be_stable": true, "transition_levels": [{"charges": "+3/+1", "above_valence_band_eV": 0.38, "below_conduction_band_eV": 2.29}, {"charges": "+1/-1", "above_valence_band_eV": 1.37, "below_conduction_band_eV": 1.3}]}, "ground_state": {"method": "r²SCAN", "program": "our DFT code", "energy_above_hull_meV_per_atom": 25, "magnetic_order": "none"}, "notes_on_the_results": {"notes": ["Charges from +3 to −3 were calculated, in a supercell of 55 atoms whose images lie 9.6 Å apart. There, at one mean-value k-point, away from Γ, VASP relaxed 21 defect structures with PBEsol, and then, with r²SCAN, the best at each charge that the defect held. A relaxation stops, often at its first step in the second functional, once it is predicted to gain under 4 meV more in the first or 8 meV in the second, and that gain is counted. One that runs out of steps may have up to 50 meV left. The size correction (after Kumagai and Oba) uses a static permittivity of 8.0 to 9.6 by axis. Of two sites it is on the one that is lowest at a charge of +3, by 0.61 eV in PBEsol. Its other charges were started only there, and on another site its levels may differ.", "VASP then ran DD-RSH-CAM on seven of the defect's structures and on the perfect cell, with the atoms held. Those are the states that were stable in r²SCAN or might become so, and the hybrid hasn't tested any other charge. The valence-band top is the perfect cell's highest level, moved by r²SCAN's step from its k-point to the true top, and the gap of 2.7 eV is DD-RSH-CAM's by our DFT code. DD-RSH-CAM's share of exact exchange falls from 100% at short range to 16% at long range, which is the inverse of the crystal's electronic permittivity, and is half way between at 0.4 Å.", "As the Fermi level rises through the gap, the defect's charge goes from +3 to +1, then −1. (+3/+1) lies 0.38 eV above the valence-band top and 2.29 eV below the conduction-band bottom. It takes more than one electron at once (negative U), and there the charge +2 lies 0.16 eV higher. (+1/−1) lies 1.37 eV above the valence-band top and 1.30 eV below the conduction-band bottom. It takes more than one electron at once, but there the charge 0 lies 0.08 eV higher, so near that a negative U isn't shown.", "Counting from the valence-band top, the study from r²SCAN's energies, in HSE06's gap of 2.3 eV, has (+3/+1) at 0.04 eV; (+1/−1) at 1.10 eV. That puts (+3/+1) 2.27 eV and (+1/−1) 1.20 eV below HSE06's conduction-band bottom.", "At a charge of +3, its 4 nearest Al (at first 2.44 Å away) move by 0.5 to 0.8 Å outwards. At a charge of +1, its 4 nearest Al (at first 2.44 Å away) move by up to 0.4 Å outwards and 0.4 Å inwards. At a charge of −1, its 4 nearest Al (at first 2.44 Å away) move about 0.4 Å inwards.", "The study in r²SCAN has these doubts, which the hybrid hasn't tested. With the Fermi level at the valence-band top, S on As's site and a distant vacancy of S together cost 2.1 eV less, so there this vacancy may turn into such a pair."]}, "run_times": {"this_property": ["Our DFT code, r²SCAN DFPT permittivity and Born charges with their ground state (11 atoms, 64 k-points, further k-points of its own for the field's response): 61 s on 4 vCPUs (AMD EPYC 9R45).", "Our DFT code, RPA@r²SCAN dielectric matrix at one q-point with its ground state (11 atoms, 4 k-points, 1,049 empty bands, 150 eV screening cutoff): 30 s on 16 vCPUs (AMD EPYC).", "Our DFT code, DD-RSH-CAM single point (11 atoms, 32 k-points): 51 s on 16 vCPUs (Intel Xeon).", "Our DFT code, DD-RSH-CAM's screened stand-in single point with band energies (11 atoms, 32 k-points, bands at 4 k-points): 63 s on 16 vCPUs (AMD EPYC).", "Our DFT code, r²SCAN single point (11 atoms, 32 k-points): 7 s on 4 vCPUs (AMD EPYC).", "Our DFT code, HSE06 single point with band energies (11 atoms, 32 k-points, bands at 4 k-points): 83 s on 16 vCPUs (AMD EPYC).", "Our DFT code, r²SCAN single point with band energies (11 atoms, 72 k-points, bands at 4 k-points): 14 s on 4 vCPUs (AMD EPYC).", "Our DFT code, r²SCAN DFPT Γ-point phonons, permittivity and Born charges with their ground state (11 atoms, 64 k-points, further k-points of its own for the field's response): 47 s on 16 vCPUs (AMD EPYC).", "pydefect, finite-size charge corrections, 30 runs: 2 to 3 s each on 4 vCPUs, summing to 66 s.", "Its runs, timed or not, include those on the perfect crystal, and the semilocal search for the defect's structures."]}}